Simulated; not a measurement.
{"formula": "Hf5Ga6", "space_group": "Cmmm", "property": "optical response and colour of a metal", "method": {"name": "r²SCAN", "program": "dft", "known_error": "In our tests on 21 metals, its reflectance near 633 nm missed the measured one by 4 percentage points in the median, but by 19 to 28 in copper, TiN and AuAl₂, and in an earlier test by 38 in VN."}, "notes": ["The spectrum is that of independent particles, without local fields or spin–orbit coupling. The free electrons' damping isn't calculated, but taken as 0.1 eV. The transitions between bands are smeared by 0.1 eV, and their lifetimes, which would smooth peaks and dips, are left out.", "A reflectance is a flat surface's at normal incidence, and the colour is that of its mirror reflection in daylight. They and ε are means over polarisations. The film is free-standing and has that mean ε, and the sunlight is AM1.5G. The sphere is far smaller than the wavelength, and a value for a range is a mean over photon energy.", "The lowest plasmon is taken as the first energy at which ε₁ rises through zero with an ε₂ under 2, or under 5 if that zero is sharp. The strongest peak of energy loss can lie far higher. Over 8 eV ε₁ often grazes zero, so the plasmon can be many eV wide, and another zero could have counted. Its energy hasn't been tested against measurement."], "structure": {"cell": {"a": 3.827, "b": 27.397, "c": 3.816}, "sites": [["Hf", "2a", 0, 0, 0], ["Hf", "4i", 0, 0.3802, 0], ["Hf", "4j", 0, 0.1962, 0.5], ["Ga", "4i", 0, 0.2795, 0], ["Ga", "4j", 0, 0.0959, 0.5], ["Ga", "4j", 0, 0.4576, 0.5]], "relaxed_in": "r²SCAN", "starting_structure": "a calculated one from the Alexandria database"}, "values": {"unscreened_plasma_energy_of_free_electrons_eV": 3.68, "least_unscreened_plasma_energy_over_polarisations_eV": 2.86, "polarisation_of_plasmon_and_onset": "along a", "lowest_plasmon_eV": 15.44, "interband_onset_eV": null, "reflectance_percent": {"450 nm": 42, "550 nm": 45, "633 nm": 49, "650 nm": 49}, "permittivity_at_633_nm": {"ε1": 2.3, "ε2": 17}, "interband_ε2": {"0.5 eV": 41, "0.75 eV": 34, "1 eV": 22, "1.25 eV": 22, "1.5 eV": 20, "2 eV": 16, "3 eV": 13, "5 eV": 14}, "colour_CIELAB": {"L*": 73, "a*": 2, "b*": 4, "C*": 4}, "sunlight_absorbed_by_an_opaque_piece_percent": 49, "daylight_through_a_10_nm_film_percent": 30, "width_of_hyperbolic_range_eV": 0.0, "absorption_of_a_small_sphere_in_water_um2_per_um3": {"400 to 700 nm": 14, "700 to 1350 nm": 6.0}, "mean_interband_ε2_from_800_to_2500_nm": 27}, "ground_state": {"method": "r²SCAN", "program": "dft", "energy_above_hull_meV_per_atom": 41, "magnetic_order": "none"}, "notes_on_the_results": {"notes": ["The free electrons' plasma energy is 3.68 eV (4.7 along a, 2.9 along b and 3.2 along c). The plasmon is given for light polarised along a, where the crystal conducts best. That polarisation's ε₁ first rises through zero at 0.99 eV, but with an ε₂ of 23 that is too damped to count as a plasmon. The lowest zero that is sharp, or has little loss, is the plasmon at 15.44 eV.", "Up to 8 eV, the mean ε₂ of the transitions between bands has a local peak of 15 at 4.9 eV. For light polarised along a, the ε₂ of the transitions between bands is already over 1 at 0.3 eV, the lowest energy that is looked at, so no onset is given. A clear window, in which it stays under 1 just above the plasmon, is looked for only where the plasmon lies under 5 eV.", "At 633 nm, by axis, ε is −0.24 + 19i along a, 1.8 + 16i along b and 5.4 + 16i along c. Depending on the polarisation, it reflects 53% along a, 48% along b and 46% along c, a contrast of 7 points.", "The absorption of a small sphere of it in water has no strong, clear peak between 0.5 and 5 eV, but rises to 36 μm² per μm³ by 5 eV. The sphere's plasmon needs ε₁ near −3.5 and a small ε₂.", "From 4.84 eV to 5.44 eV, ε₁ is negative for one polarisation and positive for another, and that is the widest of several such stretches. But to count as hyperbolic it has to be larger in size than ε₂ in both, and no such range is 0.05 eV wide. Within that stretch it comes nearest at 4.99 eV, where ε is 1.3 + 15i along a, 1.2 + 15i along b and −0.97 + 12i along c."]}, "run_times": {"this_property": ["r²SCAN single point with independent-particle optics (11 atoms, 288 k-points, 72-point k-mesh for the optics, 190 bands, k·p interpolation between the k-points): 2.0 min on 4 vCPUs (AMD EPYC)."]}}